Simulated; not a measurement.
{"formula": "Ca5P8", "space_group": "C2/m", "property": "point defect", "of": {"defect": "Ge on P's site", "site": ["P", "4i", 0.4475, 0, 0.3366]}, "method": {"name": "HSE06 supercell at one k-point, with the atoms held where r²SCAN left them after a search in PBEsol, and corrected for its size", "program": "VASP 6.6.1, with our DFT code for the band gap and the permittivities, and pydefect 0.10.1 for the correction", "known_error": "Only two deep acceptors' levels were checked, which were 0.06 and 0.13 eV deeper than measured."}, "notes": ["Charges from +1 to −1 were calculated, in a supercell of 52 atoms whose images lie 10.9 Å apart. There, at one mean-value k-point, away from Γ, VASP relaxed nine defect structures with PBEsol, and then, with r²SCAN, the best at each charge that the defect held. A relaxation stops, often at its first step in the second functional, once it is predicted to gain under 4 meV more in the first or 8 meV in the second, and that gain is counted. One that runs out of steps may have up to 50 meV left. The size correction (after Kumagai and Oba) uses a static permittivity of 13.9 to 18.7 by axis. Of three sites it is on the one that is lowest at a charge of −1, by 1.62 and 1.64 eV in PBEsol. Its other charges were started only there, and on another site its levels may differ.", "Only the nearest neighbours are listed, so longer bonds may be left out.", "The remaining notes are on the crystal's structure and ground state.", "The gap in r²SCAN is typically 20 to 30% too narrow, by our tests."], "values": {"host_band_gap_eV": 1.88, "stable_charges": [1, -1], "transition_levels": [{"charges": "+1/-1", "above_valence_band_eV": 0.14, "below_conduction_band_eV": 1.74}]}, "structure": {"cell": {"a": 6.911, "b": 11.901, "c": 7.487, "beta": 108.2}, "sites": [["Ca", "2a", 0, 0, 0], ["Ca", "4g", 0, 0.325, 0], ["Ca", "4h", 0, 0.1654, 0.5], ["P", "4i", 0.2784, 0, 0.7422], ["P", "4i", 0.4475, 0, 0.3366], ["P", "8j", 0.2315, 0.3476, 0.7401]], "relaxed_in": "r²SCAN", "starting_structure": "a calculated one from the Materials Project"}, "ground_state": {"method": "r²SCAN", "program": "our DFT code", "energy_above_hull_meV_per_atom": 0, "magnetic_order": "none"}, "notes_on_the_results": {"notes": ["VASP then ran HSE06 on two of the defect's structures and on the perfect cell, with the atoms held. Those are the states that were stable in r²SCAN or might become so, and the hybrid hasn't tested any other charge. The valence-band top is the perfect cell's highest level, moved by r²SCAN's step from its k-point to the true top, and the gap of 1.9 eV is HSE06's by our DFT code.", "As the Fermi level rises through the gap, the defect's charge goes from +1 to −1. (+1/−1) lies 0.14 eV above the valence-band top and 1.74 eV below the conduction-band bottom. It takes more than one electron at once (negative U), and there the charge 0 lies 0.10 eV higher by a hydrogen-like estimate.", "Counting from the valence-band top, the study from r²SCAN's energies, in the same gap, has (+1/−1) at 0.20 eV.", "At a charge of −1, it has 4 P at 2.31 to 2.39 Å, where P had 4 P at 2.15 to 2.32 Å. At a charge of +1, it has 3 P at 2.25 Å, where P had 4 P at 2.15 to 2.32 Å (of which 1 P is now 3.03 Å away), and lies 0.3 Å off the site."]}, "run_times": {"this_property": ["Our DFT code, r²SCAN single point (13 atoms, 32 k-points): 10 s on 4 vCPUs (AMD EPYC).", "Our DFT code, HSE06 single point with band energies (13 atoms, 63 k-points, bands at 5 k-points): 3.4 min on 16 vCPUs (AMD EPYC).", "Our DFT code, r²SCAN single point with band energies (13 atoms, 63 k-points, bands at 4 k-points): 10 s on 4 vCPUs (AMD EPYC).", "Our DFT code, r²SCAN DFPT Γ-point phonons, permittivity and Born charges with their ground state (13 atoms, 84 k-points, further k-points of its own for the field's response): 61 s on 16 vCPUs (AMD EPYC).", "pydefect, finite-size charge corrections, 12 runs: 2 to 3 s each on 4 vCPUs, summing to 28 s.", "Its runs, timed or not, include those on the perfect crystal, and the semilocal search for the defect's structures."]}}